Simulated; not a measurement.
{"formula": "Ir2VSi", "space_group": "P4/mmm", "property": "plasma frequency and Fermi velocity", "method": {"name": "r²SCAN", "program": "The DFT code and BoltzTraP2 26.3.1", "known_error": "In our tests on 28 metals, its plasma frequencies missed the measured ones by 13% in the median and were mostly too high, most of all in the magnets Fe and FeSn, at 1.7 and 2.6 times the measured."}, "notes": ["BoltzTraP2 interpolated the bands from 316 irreducible k-points. The sums over the Fermi surface are at 300 K, without spin–orbit coupling, averaged over magnetic domains. The plasma frequency is Drude's, unscreened. All electrons are taken to have one mean free path λ, which isn't calculated. Correlations that make electrons heavier are left out.", "These are the figures of the magnetic order that is given, and can change much with that order.", "The remaining notes are on the crystal's structure and ground state.", "r²SCAN can give a metal moments that are too large, or that the real one lacks, and can choose the wrong order."], "caution": "The crystal's structure or ground state is in some doubt; see the notes after the results.", "values": {"plasma_frequency_eV": 4.66, "rms_fermi_velocity_1e5_m_per_s": 5.54, "resistivity_times_mean_free_path_1e-16_ohm_m2": 15.8, "lowest_plasma_frequency_eV": 4.6, "highest_plasma_frequency_eV": 4.7, "resistivity_times_mean_free_path_along_best_axis_1e-16_ohm_m2": 15.2, "resistivity_times_mean_free_path_along_worst_axis_1e-16_ohm_m2": 16.9}, "structure": {"cell": {"a": 2.814, "c": 6.806}, "sites": [["Ir", "2g", 0, 0, 0.2823], ["V", "1c", 0.5, 0.5, 0], ["Si", "1d", 0.5, 0.5, 0.5]], "relaxed_in": "r²SCAN", "starting_structure": "a calculated one from the Alexandria database"}, "ground_state": {"method": "r²SCAN", "program": "dft", "energy_above_hull_meV_per_atom": 74, "magnetic_order": "antiferromagnetic"}, "notes_on_the_results": {"notes": ["The plasma frequency is 4.70 eV in the ab plane and 4.60 along c, with a root mean square of 4.66. On their own k-mesh, these sums have 0.37 states per eV and atom at the Fermi level.", "The resistivity times λ is 15.2 × 10⁻¹⁶ Ω m² in the ab plane and 16.9 along c, with a harmonic mean of 15.8.", "The remaining notes are on the crystal's structure and ground state.", "In its magnetic order, a distortion strains the crystal by up to 0.2%, which is averaged out in the structure that is given."]}, "run_times": {"this_property": ["r²SCAN single point with band energies, 3 runs (8 atoms, 840 k-points, spin-polarised): from 16 s (bands at 126 k-points) to 29 s (bands at 320 k-points) on 16 vCPUs (Intel Xeon), summing to 67 s.", "BoltzTraP2, band interpolation and Boltzmann transport, 2 runs (8 atoms): 18 s (8 bands, 126 irreducible k-points) and 31 s (10 bands, 316 irreducible k-points) on 4 vCPUs.", "Together these used 21 vCPU-minutes."]}}